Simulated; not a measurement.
{"formula": "MgZnO2", "space_group": "Pmc2_1", "property": "a dopant's or impurity's charge states, levels and formation energy", "of": {"defect": "Co on Mg's site"}, "series": ["Guests on Mg's site in MgZnO2 (Pmc2_1)", "Co on Mg's site in different crystals"], "results": {"r²SCAN": {"method": {"name": "r²SCAN supercell at one k-point, searched from several starting structures in PBEsol, corrected for its size, and set against HSE06's band edges, with the energies of the states that are stable or nearly so from a larger supercell of 160 atoms", "program": "VASP 6.6.1 for the supercells and the alignment of the band edges, and our DFT code for the host's permittivities, gap in HSE06 and competing phases, with our own scripts for the search, the relaxations and the size correction", "known_error": "As it's run here, against 45 measured levels of 3d metals on a site (19 in Si or Ge), this method was 0.21 eV off on average, or 17% of the gap (101% at worst), and mostly too high, where guessing mid-gap is 24% off. Any that it didn't find in the gap (8) count as at its edge. That missed our pass mark, since it often mistook the change from one guest to another. As it's run here, 30 levels of 3d metals were 0.19 eV from measured ones on average, or 22% of their mean depth, and mostly too high. Any that it didn't find in the gap (1) count as at its edge. The tests of the method as it's run here weren't blind: the calculation, and our rules for which values count, were refined after results on those cases had been seen, though nothing was fitted to them. With earlier builds and no larger supercell, a blind test passed our mark on 28 levels of Ti to Cu, nearly all in tetrahedral semiconductors, whose depths were 0.18 eV from measured ones on average (21% of the mean depth), though both in gaps of over 3.5 eV were 0.8 eV too high. Formation energies were checked only for 8 interstitial 3d metals in Si, and were 0.43 eV (16%) from measured ones on average, and mostly too low.", "formation_energies": "They are VASP's, all lowered by 0.18 eV, which is our DFT code's difference from it on single points at a charge of +1, each with its own elements. That is because VASP's PAW files here are lighter."}, "values": {"host_band_gap_in_HSE06_eV": 3.87, "stable_charges": [2, 1, 0], "further_charges_may_be_stable": true, "transition_levels": [{"charges": "+2/+1", "above_valence_band_eV": 0.58, "below_conduction_band_eV": 3.29}, {"charges": "+1/0", "above_valence_band_eV": 1.96, "below_conduction_band_eV": 1.91}], "formation_energy_with_fermi_level_at_valence_band_top_eV": {"+2": -2.56, "+1": -1.98, "0": -0.02}, "formation_energy_with_fermi_level_in_mid_gap_eV": -0.05, "growth_for_these_energies": {"favours_the_defect": "most", "chemical_potentials_from_elements_at_0_K_eV": {"Co": 0.0, "Mg": -3.52}, "in_equilibrium_with": ["the phases into which the crystal would decompose, in its place", "elemental Co", "solid ZnCo₂O₄ from the Materials Project", "solid ZnO from the Materials Project", "solid MgO from the Materials Project"]}, "unpaired_electrons": {"+2": 5, "+1": 4, "0": 3}, "capture_of_a_carrier": {"charge_before": 0, "captures": "hole", "zero_phonon_line_eV": 1.96, "relaxation_energy_eV": 0.74, "mean_phonon_energy_meV": 63, "huang_rhys_factor": 11.8, "classical_barrier_to_nonradiative_capture_eV": 0.51, "emission_peak_if_radiative_eV": 1.22, "emission_width_at_300_K_eV": 0.55}}, "bader_charges": {"method": "Bader's partition of r²SCAN's density in our DFT code, on VASP's structures and spins, in units of e. They are usually much smaller than formal charges.", "by_the_cell's_charge": {"+2": {"guest": 1.73, "atom_that_it_replaces": 1.74, "nearest_neighbours": [{"element": "O", "count": 4, "mean_charge": -1.23, "in_the_perfect_crystal": -1.5}]}, "+1": {"guest": 1.59, "atom_that_it_replaces": 1.74, "nearest_neighbours": [{"element": "O", "count": 4, "mean_charge": -1.33, "in_the_perfect_crystal": -1.5}]}, "0": {"guest": 1.27, "atom_that_it_replaces": 1.74, "nearest_neighbours": [{"element": "O", "count": 4, "mean_charge": -1.4, "in_the_perfect_crystal": -1.5}]}}}, "second_code": {"method": "Our DFT code repeated the stable states in r²SCAN as single points on VASP's structures and spins, with its own PAW files and its own energies of the elements. It then searched each for a lower electronic state, with the spin free and the atoms held. The structures, the band edges, any change in a larger supercell and any hydrogen-like estimate are taken from the first calculation, so those aren't checked.", "levels_above_valence_band": {"(+2/+1)": {"VASP_eV": 0.58, "dft_eV": 0.61, "difference_as_percent_of_the_gap": 0.9}, "(+1/0)": {"VASP_eV": 1.96, "dft_eV": 2.02, "difference_as_percent_of_the_gap": 1.5}}, "formation_energy_from_the_elements_in_mid_gap": {"VASP_eV": 3.64, "dft_eV": 3.47, "difference_as_percent": -4.9}, "search_by_charge": {"+2": "It found no state more than 0.05 eV lower.", "+1": "It found no state more than 0.05 eV lower.", "0": "It found no state more than 0.05 eV lower."}}}, "HSE06": {"method": {"name": "HSE06 supercell at one k-point, with the atoms relaxed from where r²SCAN left them after a search in PBEsol, and also from where the other hybrid did, and corrected for its size, with r²SCAN's changes of energy in a larger supercell of 160 atoms", "program": "Our DFT code, after the semilocal runs in VASP 6.6.1, with our own scripts for the search, the relaxations and the size correction", "known_error": "As it's run here, against 45 measured levels of 3d metals on a site (19 in Si or Ge), this method was 0.18 eV off on average, or 16% of the gap (101% at worst), where guessing mid-gap is 24% off. Any that it didn't find in the gap (7) count as at its edge. That missed our pass mark, since it often mistook the change from one guest to another. As it's run here, 30 levels of 3d metals were 0.18 eV from measured ones on average, or 21% of their mean depth. Any that it didn't find in the gap (5) count as at its edge. The tests of the method as it's run here weren't blind: the calculation, and our rules for which values count, were refined after results on those cases had been seen, though nothing was fitted to them."}, "values": {"host_band_gap_eV": 3.87, "stable_charges": [1, 0], "transition_levels": [{"charges": "+1/0", "above_valence_band_eV": 1.63, "below_conduction_band_eV": 2.24}], "capture_of_a_carrier": {"charge_before": 1, "captures": "electron", "zero_phonon_line_eV": 2.24, "relaxation_energy_eV": 1.0, "mean_phonon_energy_meV": 74, "huang_rhys_factor": 13.5, "classical_barrier_to_nonradiative_capture_eV": 0.38, "emission_peak_if_radiative_eV": 1.23, "emission_width_at_300_K_eV": 0.68}}}, "DD-RSH-CAM": {"method": {"name": "DD-RSH-CAM supercell at one k-point, with the atoms relaxed from where r²SCAN left them after a search in PBEsol, and corrected for its size, with r²SCAN's changes of energy in a larger supercell of 160 atoms", "program": "Our DFT code, after the semilocal runs in VASP 6.6.1, with our own scripts for the search, the relaxations and the size correction", "known_error": "As it's run here, against 42 measured levels of 3d metals on a site (19 in Si or Ge), this method was 0.23 eV off on average, or 19% of the gap (89% at worst), where guessing mid-gap is 24% off. Any that it didn't find in the gap (7) count as at its edge. That missed our pass mark, since it often mistook the change from one guest to another. It gave no value for 3 more. As it's run here, 27 levels of 3d metals were 0.44 eV from measured ones on average, or 51% of their mean depth. We count that as a miss. Any that it didn't find in the gap (7) count as at its edge. It gave no value for 3 more, which may be the harder ones. The tests of the method as it's run here weren't blind: the calculation, and our rules for which values count, were refined after results on those cases had been seen, though nothing was fitted to them."}, "values": {"host_band_gap_eV": 5.73, "stable_charges": null, "transition_levels": [{"charges": "+1/0", "above_valence_band_eV": 2.81, "below_conduction_band_eV": 2.92}], "capture_of_a_carrier": {"charge_before": 1, "captures": "electron", "zero_phonon_line_eV": 2.92, "relaxation_energy_eV": 1.23, "mean_phonon_energy_meV": 78, "huang_rhys_factor": 15.8, "classical_barrier_to_nonradiative_capture_eV": 0.59, "emission_peak_if_radiative_eV": 1.7, "emission_width_at_300_K_eV": 0.76}}}}, "agreement": "The functionals r²SCAN and HSE06 agree that this defect can turn positive (a donor level), but not on its charges: in r²SCAN it is stable at a charge of +2, +1 and 0; in HSE06 at +1 and 0. A level counts here however deep it is, and needn't dope the crystal. Further charges may be stable in r²SCAN. The defect has no settled list of charges in DD-RSH-CAM. The one level that can be compared is (+1/0): r²SCAN, HSE06 and DD-RSH-CAM put it 51%, 42% and 49% of the way up their gaps, and differ by 9% of the gap. These results aren't independent: the hybrids start from r²SCAN's structures and spins, or from each other's, and try no other charge, and r²SCAN takes HSE06's band edges. At a charge of +3 their spins differ, with a net moment of 0 μB in r²SCAN, 0 μB in HSE06 and 4 μB in DD-RSH-CAM.", "formation_energy_from_the_elements_in_mid_gap": {"about": "The guest comes from its element at 0 K, and any atom that it replaces returns to its own, so no compound limits their chemical potentials. The Fermi level is in the middle of HSE06's gap, and each method has its own lowest charge there. The elements have r²SCAN's structures and magnetic orders in each method, but for weak moments and moves worth under 0.05 eV, and any change that r²SCAN found in a larger supercell is added in each. Unless it's noted otherwise, the r²SCAN and rev-vdW-DF2 values are VASP's, shifted by our DFT code's difference from it on single points in r²SCAN. The HSE06 value comes from the same code and supercells as its levels, with no dispersion forces. The rev-vdW-DF2 value comes from single points in VASP on r²SCAN's structures and spins, at each charge within 0.5 eV of the lowest in r²SCAN. HSE06's and rev-vdW-DF2's formation energies haven't been checked against measurements. The charge in mid-gap is +1 in r²SCAN, 0 in HSE06, +1 in rev-vdW-DF2. HSE06's value rests on elemental Co, and a hybrid is poorly suited to a magnetic metal.", "r²SCAN": {"program": "VASP, shifted towards our DFT code", "charge": 1, "energy_eV": 3.47}, "HSE06": {"program": "our DFT code", "charge": 0, "energy_eV": 2.34, "by_charge_with_fermi_level_at_valence_band_top_eV": {"+1": 0.71, "0": 2.34}}, "rev-vdW-DF2": {"program": "VASP, shifted towards our DFT code", "charge": 1, "energy_eV": 4.03}, "agreement": {"on_the_sign": "they agree", "spread_eV": 1.69, "spread_as_percent_of_the_mean_size": 52}}, "explaining_quantities": {"about": "These are for the first supercell, and the charges that came out stable, except those whose energy is only an estimate. Each functional relaxes from the last one's structure, and stops once it's predicted to gain under 8 meV more (16 in r²SCAN, after its first step), so distances may be a few hundredths of an Å off its own minimum, or still the last one's. One k-point can split bonds that should be equal, by as much as 6% for a soft centre in a narrow gap, and so a splitting of that size doesn't show a real distortion. A guest's move off its site may be false too. Orbitals are Kohn–Sham ones at the supercell's one k-point, which misses the band edges, and count from that functional's own valence-band top with no correction for the cell's charge, so they aren't transition levels. The nearest atoms needn't all be bonded.", "host_band_edges_on_r²SCAN's_structure_with_the_mean_potentials_aligned": {"r²SCAN": {"valence_band_top_eV": 0.0, "conduction_band_bottom_eV": 2.66}, "HSE06": {"valence_band_top_eV": -0.92, "conduction_band_bottom_eV": 2.95}}, "host_static_permittivity_in_r²SCAN_principal_values": [6.5, 6.9, 7.7], "r²SCAN": {"moments_and_shares": "within VASP's atomic spheres", "nearest_atoms_of_the_replaced_atom_Å": {"O": [1.96, 1.96, 1.97, 1.97]}, "by_charge": {"+2": {"nearest_atoms_Å": {"O": [1.83, 1.83, 1.83, 1.83]}, "guest_off_its_site_Å": 0.02, "largest_move_of_a_host_atom_Å": 0.14, "the_cell's_moment_μB": 5, "moment_on_the_guest_μB": 3.13, "highest_filled_orbital": {"eV": -0.18, "percent_on_the_guest": 1}, "lowest_empty_orbital": {"eV": 0.38, "percent_on_the_guest": 62}}, "+1": {"nearest_atoms_Å": {"O": [1.88, 1.88, 1.9, 1.9]}, "guest_off_its_site_Å": 0.0, "largest_move_of_a_host_atom_Å": 0.08, "the_cell's_moment_μB": 4, "moment_on_the_guest_μB": 2.97, "highest_filled_orbital": {"eV": 0.42, "percent_on_the_guest": 71}, "lowest_empty_orbital": {"eV": 1.04, "percent_on_the_guest": 77}}, "0": {"nearest_atoms_Å": {"O": [1.98, 1.98, 1.99, 2.0]}, "guest_off_its_site_Å": 0.01, "largest_move_of_a_host_atom_Å": 0.04, "the_cell's_moment_μB": 3, "moment_on_the_guest_μB": 2.62, "highest_filled_orbital": {"eV": 1.74, "percent_on_the_guest": 88}, "lowest_empty_orbital": {"eV": 3.49, "percent_on_the_guest": 2}}}}, "HSE06": {"moments_and_shares": "Hirshfeld's and Voronoi's, in our DFT code", "nearest_atoms_of_the_replaced_atom_Å": {"O": [1.96, 1.96, 1.97, 1.98]}, "by_charge": {"+1": {"nearest_atoms_Å": {"O": [1.86, 1.87, 1.88, 1.89]}, "guest_off_its_site_Å": 0.01, "largest_move_of_a_host_atom_Å": 0.1, "the_cell's_moment_μB": 4, "moment_on_the_guest_μB": 3.13, "highest_filled_orbital": {"eV": -0.11, "percent_on_the_guest": 7}, "lowest_empty_orbital": {"eV": 3.01, "percent_on_the_guest": 80}}, "0": {"nearest_atoms_Å": {"O": [1.97, 1.98, 1.98, 2.0]}, "guest_off_its_site_Å": 0.01, "largest_move_of_a_host_atom_Å": 0.03, "the_cell's_moment_μB": 3, "moment_on_the_guest_μB": 2.68, "highest_filled_orbital": {"eV": 1.05, "percent_on_the_guest": 72}, "lowest_empty_orbital": {"eV": 4.71, "percent_on_the_guest": 2}}}}, "DD-RSH-CAM": {"moments_and_shares": "Hirshfeld's and Voronoi's, in our DFT code", "nearest_atoms_of_the_replaced_atom_Å": {"O": [1.96, 1.96, 1.96, 1.97]}, "by_charge": {"+3": {"is_settled": false, "nearest_atoms_Å": {"O": [1.78, 1.78, 1.78, 1.78]}, "guest_off_its_site_Å": 0.02, "largest_move_of_a_host_atom_Å": 0.23, "the_cell's_moment_μB": 4, "moment_on_the_guest_μB": 3.62, "highest_filled_orbital": {"eV": -0.02, "percent_on_the_guest": 0}, "lowest_empty_orbital": {"eV": 3.96, "percent_on_the_guest": 0}}, "+1": {"is_settled": false, "nearest_atoms_Å": {"O": [1.86, 1.86, 1.88, 1.88]}, "guest_off_its_site_Å": 0.02, "largest_move_of_a_host_atom_Å": 0.1, "the_cell's_moment_μB": 4, "moment_on_the_guest_μB": 3.41, "highest_filled_orbital": {"eV": -0.16, "percent_on_the_guest": 0}, "lowest_empty_orbital": {"eV": 6.41, "percent_on_the_guest": 28}}, "0": {"is_settled": false, "nearest_atoms_Å": {"O": [1.99, 1.99, 2.0, 2.01]}, "guest_off_its_site_Å": 0.0, "largest_move_of_a_host_atom_Å": 0.04, "the_cell's_moment_μB": 3, "moment_on_the_guest_μB": 2.8, "highest_filled_orbital": {"eV": 0.27, "percent_on_the_guest": 37}, "lowest_empty_orbital": {"eV": 6.6, "percent_on_the_guest": 2}}}}}, "structure": {"host": {"relaxed_in": "r²SCAN", "relaxed_by": "our DFT code", "cell": {"a": 3.265, "b": 5.614, "c": 5.153}, "sites": [["Mg", "2a", 0, 0.1706, 0], ["Zn", "2b", 0.5, 0.333, 0.5002], ["O", "2a", 0, 0.1638, 0.6163], ["O", "2b", 0.5, 0.3324, 0.1146]], "starting_structure": "an ordered model of a disordered alloy, made by putting other elements into a structure from the Materials Project or the Crystallography Open Database and relaxing it with the learned potential PET-OMat"}, "defect_in_r²SCAN": {"supercell_vectors_Å": [[-6.529, 5.614, 5.153], [-6.529, 5.614, -5.153], [-6.529, -5.614, 5.153]], "the_16_nearest_atoms_from_the_guest_by_charge_Å": {"+2": [["O", 0.0, -1.74, 0.56], ["O", 0.0, -0.01, -1.83], ["O", 1.52, 0.86, 0.57], ["O", -1.51, 0.86, 0.57], ["O", 0.0, -0.03, 3.18], ["Mg", 0.0, -1.94, -2.57], ["Mg", 0.0, -1.9, 2.62], ["Zn", 1.69, 0.96, -2.59], ["Zn", -1.69, 0.96, -2.6], ["Zn", 1.63, 0.92, 2.66], ["Zn", -1.63, 0.92, 2.66], ["Zn", 1.62, 2.85, 0.01], ["Zn", -1.61, 2.85, 0.0], ["Mg", -3.28, -0.01, 0.01], ["Mg", 3.28, -0.01, 0.01], ["Zn", 1.7, -2.85, -0.01]], "+1": [["O", 1.59, 0.84, 0.55], ["O", -1.59, 0.84, 0.55], ["O", 0.0, -0.01, -1.9], ["O", 0.0, -1.8, 0.6], ["O", 0.0, -0.04, 3.17], ["Mg", 0.0, -1.92, -2.56], ["Zn", 1.63, 0.9, 2.6], ["Zn", -1.63, 0.9, 2.6], ["Zn", -1.67, 0.92, -2.59], ["Zn", 1.66, 0.93, -2.59], ["Zn", 1.62, 2.79, 0.0], ["Zn", -1.62, 2.79, -0.01], ["Mg", 0.0, -1.92, 2.6], ["Zn", -1.65, -2.84, -0.01], ["Zn", 1.66, -2.84, -0.01], ["Mg", 3.29, -0.04, -0.02]], "0": [["O", -1.64, 0.92, 0.6], ["O", 1.65, 0.92, 0.6], ["O", 0.0, -1.89, 0.61], ["O", 0.0, -0.03, -2.0], ["Zn", -1.64, 0.92, -2.57], ["Zn", 1.64, 0.92, -2.57], ["Mg", 0.0, -1.92, -2.55], ["Zn", 1.63, 0.91, 2.59], ["Zn", -1.63, 0.92, 2.59], ["O", 0.0, -0.03, 3.2], ["Mg", 0.0, -1.9, 2.59], ["Zn", 1.63, 2.8, 0.01], ["Zn", -1.63, 2.8, 0.01], ["Mg", -3.27, 0.0, 0.01], ["Zn", -1.64, -2.83, 0.01], ["Mg", 3.27, 0.0, 0.01]]}}}, "notes": {"on all the methods": ["Charges from +3 to −1 were calculated, in a supercell of 64 atoms whose images lie 10.0 Å apart. There, at one mean-value k-point, away from Γ, VASP relaxed 47 defect structures with PBEsol, and then, with r²SCAN, the best at each charge that the defect held. A relaxation stops, often at its first step in the second functional, once it is predicted to gain under 4 meV more in the first or 8 meV in the second (16 after its first step), and that gain is counted. One that runs out of steps may have up to 50 meV left. The size correction (after Kumagai and Oba) uses a static permittivity of 6.5 to 7.7 by axis. Of the structures in PBEsol, 12 began from random distortions, at charges of +2, +1 and 0. Where PBEsol left other forms near the best there, the lowest few were relaxed in r²SCAN too. Last, two in PBEsol began from the best structure of a nearby charge. That stage found no clearly lower state that is counted.", "Only the nearest neighbours are listed, so longer bonds may be left out.", "Every value leaves out spin–orbit coupling, which in r²SCAN hardly changes the host's gap.", "The host was relaxed with its symmetry kept. On a coarser k-mesh that both codes took, VASP's gap with the supercell's PAW files differs from our DFT code's in HSE06 by −0.040 eV (−1.0%), and in DD-RSH-CAM by −0.059 eV (−1.0%). The conduction-band bottom is set by our DFT code's gap, so depths below it from VASP's cells would change by as much against VASP's own.", "DD-RSH-CAM's share of exact exchange comes from the electronic permittivity in r²SCAN, and wasn't made self-consistent. Fitted to the screening in the random-phase approximation on r²SCAN's bands, its inverse range is 1.39 Å⁻¹.", "The search can still miss a lower structure. In 91 settled defects of a random sample, twelve further random starting structures at each charge that they held lowered the least energy at some Fermi level by over 0.1 eV in 11, in r²SCAN's first supercell. The median of those falls was 0.4 eV (17% of the gap), and the largest 1.9 eV. Counting unstable charges too, 27 of 424 states fell by over 0.1 eV. This record's values include no such further random structures.", "To scale any error here, 0.1 eV is 2.6% of this crystal's gap in HSE06. The tests and other runs of ours that the methods' notes cite mostly used earlier builds of the programs."], "on r²SCAN": ["Aligned by the mean electrostatic potential, HSE06's valence-band top lies 0.92 eV below r²SCAN's, and its conduction-band bottom 0.29 eV above r²SCAN's, whose gap is 2.66 eV with the supercell's settings. Unless it is said below, a deep level stays put while those edges move, so its depth changes by that edge's shift.", "With r²SCAN, VASP also relaxed the states that are stable or nearly so in a larger supercell, of 160 atoms whose images lie 13.1 Å apart, and corrected them likewise. That changed their energies by −0.03 eV at +2, −0.01 eV at +1 and 0.00 eV at 0. The results include those changes, while the structures and the relaxation that follows a capture are the first cell's. Any other charge takes the change of the nearest one that was repeated. Counting from the valence-band top, the first cell alone gave (+2/+1) at 0.57 eV; (+1/0) at 1.94 eV.", "At a charge of +1, with four unpaired electrons and 77% of the atoms' spin on one Co, it has 4 O at 1.89 Å, where Mg had 4 O at 1.97 Å. At a charge of 0, with three unpaired electrons and 91% of the atoms' spin on one Co, it has 4 O at 1.99 Å, where Mg had 4 O at 1.97 Å. At a charge of +2, with five unpaired electrons and 66% of the atoms' spin on one Co, it has 4 O at 1.83 Å, where Mg had 4 O at 1.97 Å.", "These energies put the crystal 51 meV per atom above its competing phases of other formulas, so it is taken as level with them, which narrows the chemical potentials' range or fixes them.", "At a charge of 0 the defect can capture a hole from the valence-band top, which frees 1.96 eV. The atoms then move, by 1.1 amu^½ Å in mass-weighted distance, and give 0.74 eV to phonons, so the emission peaks at 1.22 eV. Of that relaxation, 0.29 eV is the correction for the cell's size, mostly for the ions' polarisation beyond it. The motion and its forces are only those within the cell. By the forces that set off that motion, the phonons' mean energy is 63 meV, and so the Huang–Rhys factor is 12. That makes the band 0.51 eV wide at half its height in the cold, and 0.55 eV at 300 K. The two states' parabolas cross 0.51 eV up, which is the classical barrier to capture without light. Any error in HSE06's gap passes into these energies. Stiff modes rule the phonons' mean energy, so the Huang–Rhys factor is a lower bound. This isn't the light of a transition within Co's own d or f shells, which wasn't calculated. In our tests of an earlier version of this method in GaN, emission peaks were 0.15 to 0.9 eV too low, or 4 to 26% of its gap.", "Where Co has a partly filled d or f shell, its levels are less sure, since r²SCAN misplaces such a shell. At a charge of +3 a state with four unpaired electrons lay lowest in PBEsol, but had some of its charge in a band. So the one that was kept, with no unpaired electrons, may be an excited state, and that charge more stable than it seems.", "No formation energy is given at a charge of +3 or −1, where the spin that lay lowest in PBEsol had some of its charge in a band, so that the one that was kept may be an excited state.", "O₂ is taken as no richer than at 1000 K and 1 bar, and all else is at 0 K. With the Fermi level less than 1.98 eV above the valence-band top its energy is below zero, so it would form until it had pushed the Fermi level back. No growth is in equilibrium with so unstable a crystal. When neutral it costs about nothing, so it mixes freely with the host.", "The level (+2/+1) lies inside r²SCAN's own valence band, and would leave the gap if it moved with that edge to HSE06's. HSE06 often makes so wide a gap too narrow, by a few tenths of an eV or, in the widest, by over 2 eV, so levels may lie further from one edge or both than is given, and one just inside the true gap may be missed. The edges' error also passes into the formation energies of charged states, and of those with a shallow or localised carrier.", "The chemical potentials rest on energies at 0 K in r²SCAN, by our DFT code, of the elements, the host and any competing phases, each relaxed within its symmetry and searched for lower magnetic states in small cells. Those phases were picked from lists of known and predicted crystals by earlier calculations and learned potentials' estimates, so one may have been missed. Unmeasured cells that seem to be only the host with a little of the guest weren't counted.", "The potentials depend on a compound of which our lists have no measured structure. If it isn't really so stable, the defect would usually cost less."], "on HSE06": ["Our DFT code then relaxed the perfect cell and eight of the defect's structures in HSE06, on the same lattice. The perfect cell's atoms moved by up to 0.01 Å, which gained 0.01 eV, and the defect's structures were given the same moves beforehand. The valence-band top and the gap of 3.87 eV are HSE06's by our DFT code for the crystal's own cell, whose atoms were relaxed likewise, but on a k-mesh and with its symmetry kept. That hardly changed the gap.", "At each structure's end our DFT code searched for a lower electronic state, with the net spin free. The atoms were held in that search, so it can miss a state that is lower only once they have moved. At a charge of −1 it found a state 1.72 eV lower, with a net moment of 2.0 μB, which isn't counted, since a carrier is in a band or a wide orbital there, which gains too much by exchange with itself in so small a cell.", "At a charge of +3 the defect was also relaxed from the structure and spin that it has in DD-RSH-CAM, which gave no clearly lower state that it holds tightly.", "With r²SCAN, VASP also relaxed the states that are stable or nearly so in a larger supercell, of 160 atoms whose images lie 13.1 Å apart, and corrected them likewise. That changed their energies by −0.03 eV at +2, −0.01 eV at +1 and 0.00 eV at 0. HSE06 wasn't run in that cell, and its energies at those charges are given the same changes. Any other charge takes the change of the nearest one that was repeated.", "As the Fermi level rises through the gap, the defect's charge goes from +1 to 0. (+1/0) lies 1.63 eV above the valence-band top and 2.24 eV below the conduction-band bottom. No negative state was found to be stable in the gap.", "Counting from the valence-band top, the study from r²SCAN's energies, in the same gap, has (+2/+1) at 0.58 eV; (+1/0) at 1.96 eV.", "At a charge of +1, with four unpaired electrons and 78% of the atoms' spin on one Co, it has 4 O at 1.86 to 1.89 Å, where Mg had 4 O at 1.97 Å. At a charge of 0, with three unpaired electrons and 90% of the atoms' spin on one Co, it has 4 O at 1.98 Å, where Mg had 4 O at 1.97 Å.", "The defect's own relaxation in HSE06 gained 0.25 eV at +3, 0.08 eV at +2, 0.04 eV at +1, 0.01 eV at 0 and 0.12 eV at −1.", "At a charge of +1 the defect can capture an electron from the conduction-band bottom, which frees 2.24 eV. The atoms then move, by 1.2 amu^½ Å in mass-weighted distance, and give 1.00 eV to phonons, so the emission peaks at 1.23 eV. Of that relaxation, 0.34 eV is the correction for the cell's size, mostly for the ions' polarisation beyond it. The motion and its forces are only those within the cell. By the forces that set off that motion, the phonons' mean energy is 74 meV, and so the Huang–Rhys factor is 13. That makes the band 0.64 eV wide at half its height in the cold, and 0.68 eV at 300 K. The two states' parabolas cross 0.38 eV up, which is the classical barrier to capture without light. Any error in HSE06's gap passes into these energies. Stiff modes rule the phonons' mean energy, so the Huang–Rhys factor is a lower bound. This isn't the light of a transition within Co's own d or f shells, which wasn't calculated. This hybrid's light, as it's calculated here, wasn't checked against measurement.", "Where Co has a partly filled d or f shell, its levels are less sure, since its starting structures and spins come from semilocal functionals, and a hybrid too can misplace such a shell.", "HSE06 often makes so wide a gap too narrow, by a few tenths of an eV or, in the widest, by over 2 eV, so levels may lie further from one edge or both than is given, and one just inside the true gap may be missed."], "on DD-RSH-CAM": ["Our DFT code then relaxed the perfect cell and seven of the defect's structures in DD-RSH-CAM, on the same lattice. The perfect cell's atoms moved by up to 0.01 Å, which gained 0.01 eV, and the defect's structures were given the same moves beforehand. The valence-band top and the gap of 5.73 eV are DD-RSH-CAM's by our DFT code for the crystal's own cell, whose atoms were relaxed likewise, but on a k-mesh and with its symmetry kept. That widened the gap by 0.01 eV. DD-RSH-CAM's share of exact exchange falls from 100% at short range to 30% at long range, which is the inverse of the crystal's electronic permittivity, and is half way between at 0.3 Å.", "At a charge of +3 the last holes include some on the host's atoms, up to 5.8 Å from the guest. Their level of 0.57 eV is hardly deeper, if at all, than that of a hole in the perfect crystal, which we estimate at 1.14 eV. So that charge isn't counted. Whether a charge more positive than +1 is stable isn't known.", "At each structure's end our DFT code searched for a lower electronic state, with the net spin free. The atoms were held in that search, so it can miss a state that is lower only once they have moved. At a charge of −1 it found a state 2.70 eV lower, with a net moment of 2.0 μB, which isn't counted, since a carrier is in a band or a wide orbital there, which gains too much by exchange with itself in so small a cell.", "With r²SCAN, VASP also relaxed the states that are stable or nearly so in a larger supercell, of 160 atoms whose images lie 13.1 Å apart, and corrected them likewise. That changed their energies by −0.03 eV at +2, −0.01 eV at +1 and 0.00 eV at 0. DD-RSH-CAM wasn't run in that cell, and its energies at those charges are given the same changes. Any other charge takes the change of the nearest one that was repeated.", "As the Fermi level rises through the gap, the defect's charge seems to go from +3 to +1, then 0. (+3/+1) isn't settled, and came out 0.57 eV above the valence-band top and 5.16 eV below the conduction-band bottom. It takes more than one electron at once (negative U), and there the charge +2 lies 0.39 eV higher. (+1/0) lies 2.81 eV above the valence-band top and 2.92 eV below the conduction-band bottom. No negative state was found to be stable in the gap.", "Counting from the valence-band top, the study from r²SCAN's energies, in HSE06's gap of 3.9 eV, has (+2/+1) at 0.58 eV; (+1/0) at 1.96 eV. That puts (+2/+1) 3.29 eV and (+1/0) 1.91 eV below HSE06's conduction-band bottom.", "At a charge of +1, with four unpaired electrons and 85% of the atoms' spin on one Co, it has 4 O at 1.86 to 1.88 Å, where Mg had 4 O at 1.97 Å. At a charge of 0, with three unpaired electrons and 93% of the atoms' spin on one Co, it has 4 O at 2.00 Å, where Mg had 4 O at 1.97 Å. At a charge of +3, with four unpaired electrons and 60% of the atoms' spin on one Co, it has 4 O at 1.78 Å, where Mg had 4 O at 1.97 Å.", "The defect's own relaxation in DD-RSH-CAM gained 0.95 eV at +3, 0.20 eV at +2, 0.04 eV at +1, 0.01 eV at 0 and 0.31 eV at −1.", "At a charge of +1 the defect can capture an electron from the conduction-band bottom, which frees 2.92 eV. The atoms then move, by 1.3 amu^½ Å in mass-weighted distance, and give 1.23 eV to phonons, so the emission peaks at 1.70 eV. Of that relaxation, 0.36 eV is the correction for the cell's size, mostly for the ions' polarisation beyond it. The motion and its forces are only those within the cell. By the forces that set off that motion, the phonons' mean energy is 78 meV, and so the Huang–Rhys factor is 16. That makes the band 0.73 eV wide at half its height in the cold, and 0.76 eV at 300 K. The two states' parabolas cross 0.59 eV up, which is the classical barrier to capture without light. Any error in DD-RSH-CAM's gap passes into these energies. Stiff modes rule the phonons' mean energy, so the Huang–Rhys factor is a lower bound. This isn't the light of a transition within Co's own d or f shells, which wasn't calculated. This hybrid's light, as it's calculated here, wasn't checked against measurement.", "Where Co has a partly filled d or f shell, its levels are less sure, since its starting structures and spins come from semilocal functionals, and a hybrid too can misplace such a shell.", "In our tests on oxides of Zn, Cd or main-group metals, DD-RSH-CAM's gap was usually wider than the measured one, in nine of them by 0.7 eV on average. So this gap may be too wide, and levels may lie nearer one edge or both than is given.", "The search can miss holes that are trapped on separate anions, and the hybrid was given a further start for them only where its notes say so, on one choice of atoms. So a state with several holes may lie lower than any here, by some tenths of an eV or more, which would move or add levels on the valence band's side.", "No charge more positive than +3 was calculated, though it may reach one, so a level may be missing, and the formation energy too high."]}, "run_times": ["HSE06 single point, with a search for lower states, in our DFT code, 2 runs (64 atoms): 159 to 276 s each on 8 vCPUs (AMD EPYC).", "HSE06 relaxation, with a search for lower states, in our DFT code, 9 runs (64 atoms): 133 to 1,902 s each on 8 vCPUs (AMD EPYC, Intel Xeon).", "HSE06 band edges of the host in our DFT code (8 atoms): 12 s on 16 vCPUs (AMD EPYC).", "HSE06 relaxation of the host's own cell in our DFT code (8 atoms): 16 s on 8 vCPUs (AMD EPYC).", "HSE06 band edges of the host in our DFT code (8 atoms): 24 s on 8 vCPUs (AMD EPYC).", "DD-RSH-CAM single point, with a search for lower states, in our DFT code, 2 runs (64 atoms): 240 to 1,671 s each on 8 vCPUs (AMD EPYC, Intel Xeon).", "DD-RSH-CAM relaxation, with a search for lower states, in our DFT code, 9 runs (64 atoms): 191 to 18,326 s each on 8 vCPUs (AMD EPYC, Intel Xeon).", "DD-RSH-CAM band edges of the host in our DFT code (8 atoms): 14 s on 16 vCPUs (AMD EPYC).", "DD-RSH-CAM relaxation of the host's own cell in our DFT code (8 atoms): 81 s on 8 vCPUs (Intel Xeon).", "DD-RSH-CAM band edges of the host in our DFT code (8 atoms): 54 s on 8 vCPUs (Intel Xeon).", "HSE06 single point of a reference in our DFT code, 2 runs (2 atoms): 24 to 372 s each on 8 vCPUs (AMD EPYC).", "r²SCAN single point, with a search for lower states, in our DFT code, 4 runs (64 atoms): 29 to 213 s each on 8 vCPUs (AMD EPYC, Intel Xeon).", "r²SCAN single point of a reference in our DFT code, 2 runs (2 atoms): 4 to 17 s each on 8 vCPUs (AMD EPYC)."]}